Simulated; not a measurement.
{"formula": "Cs4FeSe4", "space_group": "P4_2/nmc", "property": "relaxed structure and formation energy", "method": {"name": "r²SCAN+rVV10", "program": "dft"}, "notes": ["A learned potential took the relaxation's first steps, and DFT finished it. No distortion of lower symmetry was looked for, except any that an order of spins or orbitals brings, so the crystal may be unstable against one.", "The hull is built from a list of measured and predicted phases of these elements, in the same method. Most of those were relaxed by a learned potential and then loosely by DFT, which in a few left the potential's cell as it was.", "In our tests the cohesive energies of 22 transition metals missed by 0.4 eV per atom on average, and a compound carries its elements' errors in proportion.", "The formation energy is relative to bcc Cs, ferromagnetic bcc Fe and trigonal Se.", "Our list of phases has no other structure of this formula, so none was compared.", "r²SCAN+rVV10 can choose the wrong magnetic order, or give one to a crystal that really has none."], "caution": "Some of these results are doubtful; see the notes after them.", "structure": {"origin_choice": 2, "cell": {"a": 9.906, "c": 7.222}, "sites": [["Cs", "8g", 0.25, 0.0264, 0.5977], ["Fe", "2a", 0.75, 0.25, 0.75], ["Se", "8g", 0.25, 0.5456, 0.0891]], "relaxed_in": "r²SCAN+rVV10", "before_relaxation": {"source": "a calculated one from the Alexandria database", "space_group": "P4_2/nmc", "origin_choice": 2, "cell": {"a": 10.097, "c": 7.377}, "sites": [["Cs", "8g", 0.25, 0.0243, 0.5903], ["Fe", "2a", 0.75, 0.25, 0.75], ["Se", "8g", 0.25, 0.5489, 0.0887]]}}, "values": {"formation_energy_eV_per_atom": -1.094, "energy_above_hull_meV_per_atom": 77, "cohesive_energy_eV_per_atom": 3.19, "band_gap_eV": 0.1, "gap_is_direct": false, "least_direct_gap_eV": 0.2, "density_g_per_cm3": 4.23, "volume_Å3_per_atom": 39.37, "magnetic_order": "ferromagnetic", "kind_of_order_is_decided_in_this_method": true, "net_moment_μB_per_formula_unit": 4.0, "dimensions_of_bonding": 3, "is_polar": false, "nearest_neighbours_Å": {"Fe–Se": 2.33, "Cs–Se": 3.62}, "neighbours": {"Cs": "6 Se at 3.62 to 3.74 Å and 1 Fe at 3.71 Å", "Fe": "4 Se at 2.33 Å [FeSe₄ tetrahedron, angles 104 to 120°]", "Se": "1 Fe at 2.33 Å and 6 Cs at 3.62 to 3.74 Å"}, "lowest_mixture_of_other_formulas": [{"formula": "Cs3FeSe3", "space_group": "Cmce", "share_of_atoms": 0.778, "formation_energy_eV_per_atom": -1.169, "structure_is_from": "the Materials Project"}, {"formula": "Cs2Se2", "space_group": "Pbam", "share_of_atoms": 0.222, "formation_energy_eV_per_atom": -1.179, "structure_is_by_analogy": true}], "energy_above_that_mixture_meV_per_atom": 77}, "notes_on_the_results": {"notes": ["The relaxed crystal is itself among the listed phases, one from Alexandria.", "The band gap is indirect, from M to Z. Both edges of the gap belong to the majority spin. The least direct gap within one spin lies at Z.", "Calculated moments can open a gap as narrow as this crystal's in one that is really a metal, as r²SCAN's do in TaSe₂, though a real gap may also be wider."], "on_the_method": {"known_error": "On compounds with a large volume per atom in our tests, it missed measured formation enthalpies by 0.06 eV per atom and volumes by 1.7% on average. Its competing phases and elements may have used any of our builds. Put on one zero, their energies agreed within 0.13 meV per atom in nine of ten, but about one magnetic run in fifty ended in another state."}}, "run_times": {"relaxation_and_ground_state": ["The learned potential PET-OMat, first guess at the structure, which DFT may not use (18 atoms): 9 s on 4 vCPUs (Intel Xeon).", "r²SCAN+rVV10 single point, 4 runs (18 atoms): from 24 s (16 k-points, light settings) to 61 s (3×3×3 k-mesh, spin-polarised) on 4 vCPUs (Intel Xeon), summing to 2.7 min.", "r²SCAN+rVV10 single point, 5 runs (spin-polarised): from 12 s (18 atoms, 32 k-points, light settings) to 35 s (72 atoms, 8 k-points, light settings) on 16 vCPUs, summing to 1.8 min.", "r²SCAN+rVV10 relaxation, 4 runs (spin-polarised): from 10 s (18 atoms, 54 k-points, 2 steps) to 75 s (18 atoms, 54 k-points, 5 steps) on 16 vCPUs, summing to 2.8 min.", "r²SCAN+rVV10 single point with band energies, 3 runs (18 atoms, 64 k-points, spin-polarised): from 35 s (bands at 6 k-points) to 83 s (bands at 39 k-points) on 16 vCPUs (Intel Xeon), summing to 2.8 min.", "Together these used 2.2 vCPU-hours."]}}